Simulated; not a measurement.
{"formula": "Ag2InGaS4", "space_group": "I-4", "property": "lattice thermal conductivity", "of": {"temperature_K": 300}, "method": {"name": "the phonons' Boltzmann equation with three-phonon, four-phonon and isotope scattering, and wave-like tunnelling between branches, on forces from r²SCAN", "program": "The DFT code, phono3py 4.13 and FourPhonon 1.3, with our own scripts for the force constants", "known_error": "In our test of r²SCAN near 300 K on 44 crystals that are bonded in three dimensions, it lay typically 13% above single crystals' measured values and 50% above polycrystals', and one in ten was off by a factor of 2."}, "notes": ["In and Ga are ordered here on sites with like surroundings, over which a real sample may mix them at random. The conductivity is the ordered model's. Scattering by disorder is left out, so the disordered alloy's may be several times lower, above all where it mixes unlike masses.", "The conductivity is a mean over directions, for the perfect lattice as it is at 0 K, whether or not that survives to this temperature.", "The force constants were fitted to the forces in 178 randomly displaced supercells, with Born charges found by perturbation theory with r²SCAN.", "The strongest bonds set the cubic forces' share, which says little of a loosely held atom.", "The carriers' medians are weighted by the heat that each mode carries, and that of the free path needn't be the product of the other two. These medians follow whichever modes still carry the heat, so more scattering can raise them.", "Branches are counted from the lowest at each wavevector.", "The phonons' mesh has 1,210 wavevectors, and a listed mode's share of the heat is that of all its equivalent wavevectors together. The modes nearest Γ also stand for the longer waves that the mesh misses, so their shares, and those of the lowest frequencies, depend on the mesh. The four-phonon rates are sampled at random, so the lifetime and share of a mode that is scattered mostly that way can be far off.", "Tunnelling between branches is in the conductivity, and is left out of the shares of the heat and of the medians.", "The grains' walls are taken to scatter every phonon. The values by axis within one grain have the bulk crystal's tunnelling.", "An element's sites are numbered in the order in which the structure lists them.", "Wavevectors q are in the reciprocal axes of the conventional cell.", "The remaining notes are on the crystal's structure and ground state.", "r²SCAN puts Cu's and Ag's filled d levels too high, so such a compound's gap is typically 0.6 to 1.1 eV too narrow, and can close."], "values": {"conductivity_W_per_m_K": 0.81, "conductivity_by_axis_W_per_m_K": {"a": 0.83, "b": 0.83, "c": 0.77}, "isotopically_pure_conductivity_W_per_m_K": 0.82, "conductivity_in_100_nm_grains_W_per_m_K": 0.65, "conductivity_by_axis_within_one_100_nm_grain_W_per_m_K": {"a": 0.67, "b": 0.67, "c": 0.6}, "frequency_below_which_heat_is_carried_in_100_nm_grains_cm-1": {"50%": 33, "90%": 99}, "percent_of_heat_by_the_lowest_three_branches_in_100_nm_grains": 59, "lattice_thermal_diffusivity_mm2_per_s": 0.49, "isochoric_heat_capacity_MJ_per_m3_K": 1.65, "heat_carriers": {"median_free_path_nm": 15, "median_speed_km_per_s": 1.6, "median_lifetime_ps": 8.6, "percent_of_heat_capacity_that_carries_half_the_heat": 0.71}, "frequency_below_which_heat_is_carried_cm-1": {"50%": 27, "90%": 92}, "percent_of_heat_by_frequency_cm-1": {"0 to 20": 28, "20 to 40": 38, "40 to 60": 17, "60 to 80": 5, "80 to 100": 5, "100 to 120": 1, "120 to 140": 1, "140 to 160": 1, "over 160": 5}, "percent_of_heat_by_branch": {"1": 28, "2": 24, "3": 15, "4": 5, "5": 9, "6": 3, "7 to 24": 16}, "modes_that_carry_the_most_heat": [{"branch": 2, "at": "q = (1/11, 0, 0)", "equivalent_wavevectors": 4, "frequency_cm-1": 11, "speed_km_per_s": 2.0, "lifetime_ps": 73, "percent_of_heat": 5.4}, {"branch": 3, "at": "q = (0, 0, 1/5)", "equivalent_wavevectors": 2, "frequency_cm-1": 24, "speed_km_per_s": 3.6, "lifetime_ps": 35, "percent_of_heat": 5.2}, {"branch": 1, "at": "q = (1/11, 0, 1/5)", "equivalent_wavevectors": 8, "frequency_cm-1": 12, "speed_km_per_s": 1.4, "lifetime_ps": 66, "percent_of_heat": 4.5}, {"branch": 3, "at": "q = (1/11, 0, 0)", "equivalent_wavevectors": 4, "frequency_cm-1": 21, "speed_km_per_s": 4.0, "lifetime_ps": 15, "percent_of_heat": 4.2}, {"branch": 1, "at": "q = (1/11, 0, 0)", "equivalent_wavevectors": 4, "frequency_cm-1": 10, "speed_km_per_s": 1.9, "lifetime_ps": 50, "percent_of_heat": 3.4}, {"branch": 1, "at": "q = (1/11, 1/11, 1/5)", "equivalent_wavevectors": 8, "frequency_cm-1": 15, "speed_km_per_s": 1.6, "lifetime_ps": 28, "percent_of_heat": 2.3}, {"branch": 2, "at": "q = (1/11, 0, 1/5)", "equivalent_wavevectors": 8, "frequency_cm-1": 19, "speed_km_per_s": 2.0, "lifetime_ps": 16, "percent_of_heat": 2.3}, {"branch": 2, "at": "q = (1/11, 1/11, 1/5)", "equivalent_wavevectors": 8, "frequency_cm-1": 16, "speed_km_per_s": 1.6, "lifetime_ps": 21, "percent_of_heat": 1.7}], "heat_capacity_weighted_anharmonic_linewidth_percent_of_frequency": 3.5, "cubic_forces_at_classical_thermal_displacements_percent_of_harmonic": 22, "four_phonon_percent_of_heat_carrying_phonons_scattering": 35, "tunnelling_percent_of_conductivity": 13}, "structure": {"cell": {"a": 5.823, "c": 10.873}, "sites": [["Ag", "2a", 0, 0, 0], ["Ag", "2c", 0, 0.5, 0.25], ["In", "2b", 0, 0, 0.5], ["Ga", "2d", 0, 0.5, 0.75], ["S", "8g", 0.2244, 0.2653, 0.6316]], "relaxed_in": "r²SCAN", "starting_structure": "a calculated one from the Materials Project"}, "ground_state": {"method": "r²SCAN", "program": "dft", "energy_above_hull_meV_per_atom": 0, "magnetic_order": "none"}, "notes_on_the_results": {"notes": ["The conductivity would be 63% higher without four-phonon scattering, and 1% lower in the relaxation-time approximation.", "Our own correction for the longest sound waves, which phono3py's mesh samples poorly, gives 12% of the conductivity.", "Tunnelling isn't calculated again for the mean values without four-phonon scattering, with one isotope of each element and in grains, but is held at 0.10 W/(m K).", "By the fitted force constants, the lowest optical mode at Γ is 32 cm⁻¹, moving the atoms mostly perpendicular to c, with 80% of its kinetic energy on Ag (43% on Ag2 and 37% on Ag1) and 13% on S; and the lowest mode of the waves that double the cell, at q = (1/2, 0, 1/2), is 32 cm⁻¹, with 64% of its kinetic energy on Ag (38% on Ag2 and 26% on Ag1), 15% on S and 15% on In. Under 40 cm⁻¹ the fit can be off by tens of cm⁻¹, and can hide a weak instability.", "A separate calculation of its harmonic spectrum, by frozen waves, found no imaginary mode at its own wavevectors."]}, "run_times": {"this_property": ["Drawing of randomly displaced supercells: 2 s on 4 vCPUs (AMD EPYC).", "r²SCAN single point, 100 runs: from 6 s (32 atoms, 12 k-points) to 18 s (40 atoms, 16 k-points) on 16 vCPUs (AMD EPYC), summing to 17 min.", "r²SCAN single point, 82 runs: from 10 s (24 atoms, 9 k-points) to 26 s (32 atoms, 9 k-points) on 4 vCPUs (AMD EPYC), summing to 25 min.", "r²SCAN DFPT permittivity and Born charges with their ground state (8 atoms, 128 k-points, 9×9×9 k-mesh for the density and further k-points of its own for the field's response): 3.5 min on 4 vCPUs (Intel Xeon Platinum 8488C).", "phono3py and FourPhonon, phonon Boltzmann transport with three-phonon scattering and randomly sampled four-phonon processes, after a fit of force constants to given forces (8 atoms, 1,210 three-phonon q-points): 2.4 min on 16 vCPUs (AMD EPYC).", "Together these used 7.2 vCPU-hours."]}}